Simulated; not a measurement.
{"formula": "Au2GaSb", "space_group": "R3m", "property": "electric field gradients and quadrupole couplings", "method": {"name": "r²SCAN", "program": "dft", "known_error": "These runs use's own PAW data, which differ from the ground state's."}, "notes": ["The gradients are for atoms at rest. Vzz is the tensor's principal value of largest size. A coupling is the size of eQVzz/h, for the isotope's tabulated quadrupole moment Q (Stone, IAEA, INDC(NDS)-0833, 2021). A site's number counts its element's sites in the structure's order.", "Spin–orbit coupling is left out, which can move the gradients at and beside Au and Sb. In our tests it moved some heavy elements' by next to nothing, and Bi's in Bi₂Se₃ by over half."], "caution": "Some of these results are doubtful; see the notes after them.", "structure": {"cell": {"a": 3.931, "c": 19.135}, "sites": [["Au", "3a", 0, 0, 0], ["Au", "3a", 0, 0, 0.1481], ["Ga", "3a", 0, 0, 0.4049], ["Sb", "3a", 0, 0, 0.576]], "relaxed_in": "r²SCAN", "starting_structure": "a calculated one from the Alexandria database"}, "values": {"sites": {"Au1": {"Vzz_1e21_V_per_m2": -12.3, "asymmetry": 0.0, "Vzz_axis": "along c (towards a neighbouring Au)", "isotope": "197Au", "quadrupole_coupling_size_MHz": 162, "highest_NQR_line_MHz": 81.1}, "Au2": {"Vzz_1e21_V_per_m2": -15.5, "asymmetry": 0.0, "Vzz_axis": "along c (towards a neighbouring Au)", "isotope": "197Au", "quadrupole_coupling_size_MHz": 205, "highest_NQR_line_MHz": 103}, "Ga": {"Vzz_1e21_V_per_m2": 3.14, "asymmetry": 0.0, "isotope": "69Ga", "quadrupole_coupling_size_MHz": 13.0, "highest_NQR_line_MHz": 6.49}, "Sb": {"Vzz_1e21_V_per_m2": -2.33, "asymmetry": 0.0, "isotope": "121Sb", "quadrupole_coupling_size_MHz": 30.6, "highest_NQR_line_MHz": 9.17}}}, "ground_state": {"method": "r²SCAN", "program": "dft", "energy_above_hull_meV_per_atom": 69, "magnetic_order": "none"}, "notes_on_the_results": {"notes": ["By Löwdin's projections in the DFT code, Au1's d orbitals hold 9.59 electrons, and dxy + dx²−y² − (dxz + dyz)/2 − dz² is +0.02, with z along the axis of Vzz; Au2's d orbitals hold 9.63 electrons, and dxy + dx²−y² − (dxz + dyz)/2 − dz² is +0.05, with z along the axis of Vzz. These counts move charge from anions to cations, so they compare only between sites with like neighbours, and to about 0.03 electron. A positive imbalance makes Vzz more positive, but uneven p orbitals, which aren't counted, often outweigh it.", "The gradient at Au1 and Au2 is less sure than the known error says. Those of linear gold(I) were 11 to 38% too small, and those of square-planar gold(III) up to 1.9 mm/s off, most of all where the measured one is near zero.", "At Ga and Sb, a coarser mesh of k-points may change the gradient by up to a quarter, or by 0.04 × 10²¹ V/m² where it is small."]}, "run_times": {"this_property": ["r²SCAN single point with electric field gradients (4 atoms, 12,544 k-points): 3.3 min on 4 vCPUs (Intel Xeon).", "r²SCAN single point with electric field gradients on a coarser k-mesh as a check (4 atoms, 5,324 k-points): 2.3 min on 4 vCPUs (Intel Xeon).", "r²SCAN single point (4 atoms, 2,916 k-points): 40 s on 4 vCPUs (AMD EPYC).", "Together these used 25 vCPU-minutes."]}}